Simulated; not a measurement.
{"series": "Ions by the loss of iPr-amd from Ni(iPr-amd)X, in the gas", "what_changes": "the ligand X", "about": "These values are gathered from the members' own records, and the series may have further members that aren't given here. A pair of members is compared in the methods that have both. The methods disagree on it if two put it in opposite orders, each by more than any stated margin, and it's otherwise too close to tell if one is within that margin. Signs are counted likewise. A percentage is null where the mean size is within the margin. Agreement between methods doesn't show that they're right.", "quantities": [{"quantity": "the threshold at 0 K of dissociative attachment, with the electron on what is lost, in eV", "methods_and_checks": ["A threshold is the least energy that an electron has to bring for the parts at rest, with no barrier or resonance calculated, and a negative one means that the step gives out energy. Single points in PySCF, in a triple-zeta basis with diffuse functions (quadruple zeta for CCSD(T)), on ωB97X-D3(BJ) structures, with a shared spin–orbit shift and, unless the value is vertical, zero-point energy. A member may never have been made. Each ion has the lowest form that any start reached. Other isomers weren't searched for, and may lie lower. Thresholds of attachment aren't checked against measurements."], "members": [{"member": "e⁻ + NiH(iPr-amd) → NiH + iPr-amd⁻ (X = H)", "note": "In the reference determinant of B2GP-PLYP-D3(BJ), NiH is a mixture of spins (⟨S²⟩ is 1.41, against 0.75 for a pure doublet), which makes B2GP-PLYP-D3(BJ) less sure.", "ωB97M-V": 1.06, "PBE0-D3(BJ)": 1.24, "r²SCAN-D4": 1.44, "B2GP-PLYP-D3(BJ)": 1.57}, {"member": "e⁻ + NiF(iPr-amd) → NiF + iPr-amd⁻ (X = F)", "note": "In r²SCAN-D4, NiF slid away from the electronic state that it started in.", "ωB97M-V": 1.95, "PBE0-D3(BJ)": 2.2, "r²SCAN-D4": 2.33, "B2GP-PLYP-D3(BJ)": 1.7}, {"member": "e⁻ + Ni(OH)(iPr-amd) → Ni(OH) + iPr-amd⁻ (X = OH, hydroxo)", "note": "In the reference determinant of B2GP-PLYP-D3(BJ), Ni(OH) is a mixture of spins (⟨S²⟩ is 1.60, against 0.75 for a pure doublet), which makes B2GP-PLYP-D3(BJ) less sure. In B2GP-PLYP-D3(BJ), Ni(OH) slid away from the electronic state that it started in.", "ωB97M-V": 1.83, "PBE0-D3(BJ)": 1.98, "r²SCAN-D4": 2.09, "B2GP-PLYP-D3(BJ)": 2.32}], "agreement": {"margin": 0.05, "all methods": {"on_each_member's_sign": {"agree": 3, "disagree": 0}, "on_each_pair's_order": {"agree": 2, "disagree": 1}}, "PBE0-D3(BJ) against ωB97M-V": {"on_each_member's_sign": {"agree": 3, "disagree": 0}, "on_each_pair's_order": {"agree": 3, "disagree": 0}, "mean_difference": 0.193, "mean_absolute_difference_as_percent_of_the_mean_size": 12.0, "mean_absolute_difference_in_changes_between_members_as_percent_of_their_mean_size": 11.2}, "r²SCAN-D4 against ωB97M-V": {"on_each_member's_sign": {"agree": 3, "disagree": 0}, "on_each_pair's_order": {"agree": 3, "disagree": 0}, "mean_difference": 0.34, "mean_absolute_difference_as_percent_of_the_mean_size": 21.1, "mean_absolute_difference_in_changes_between_members_as_percent_of_their_mean_size": 13.5}, "B2GP-PLYP-D3(BJ) against ωB97M-V": {"on_each_member's_sign": {"agree": 3, "disagree": 0}, "on_each_pair's_order": {"agree": 2, "disagree": 1}, "mean_difference": 0.25, "mean_absolute_difference_as_percent_of_the_mean_size": 25.8, "mean_absolute_difference_in_changes_between_members_as_percent_of_their_mean_size": 85.4}}}, {"quantity": "the threshold at 0 K of dissociative ionisation, in eV", "methods_and_checks": ["A threshold is the least energy that an electron has to bring for the parts at rest, with no barrier or resonance calculated, and a negative one means that the step gives out energy. Single points in PySCF, in a triple-zeta basis with diffuse functions (quadruple zeta for CCSD(T)), on ωB97X-D3(BJ) structures, with a shared spin–orbit shift and, unless the value is vertical, zero-point energy. A member may never have been made. Each ion has the lowest form that any start reached. Other isomers weren't searched for, and may lie lower. The check that follows covers only the members that are marked as within it. On 16 measured thresholds of dissociative ionisation (of halomethanes, three hydrides and three carbonyls), ωB97M-V is off by a mean of 0.25 eV (2.1%), which passes the limit of 3% that was set beforehand, as do its trends."], "members": [{"member": "e⁻ + NiH(iPr-amd) → NiH⁺ + iPr-amd + 2 e⁻ (X = H)", "ωB97M-V": 11.54, "PBE0-D3(BJ)": 11.51, "r²SCAN-D4": 11.76, "B2GP-PLYP-D3(BJ)": 11.7}, {"member": "e⁻ + NiF(iPr-amd) → NiF⁺ + iPr-amd + 2 e⁻ (X = F)", "ωB97M-V": 13.07, "PBE0-D3(BJ)": 13.08, "r²SCAN-D4": 13.27, "B2GP-PLYP-D3(BJ)": 13.29}, {"member": "e⁻ + Ni(OH)(iPr-amd) → Ni(OH)⁺ + iPr-amd + 2 e⁻ (X = OH, hydroxo)", "ωB97M-V": 12.08, "PBE0-D3(BJ)": 12.07, "r²SCAN-D4": 12.19, "B2GP-PLYP-D3(BJ)": 12.37}], "agreement": {"margin": 0.05, "all methods": {"on_each_member's_sign": {"agree": 3, "disagree": 0}, "on_each_pair's_order": {"agree": 3, "disagree": 0}}, "PBE0-D3(BJ) against ωB97M-V": {"on_each_member's_sign": {"agree": 3, "disagree": 0}, "on_each_pair's_order": {"agree": 3, "disagree": 0}, "mean_difference": -0.01, "mean_absolute_difference_as_percent_of_the_mean_size": 0.1, "mean_absolute_difference_in_changes_between_members_as_percent_of_their_mean_size": 2.6}, "r²SCAN-D4 against ωB97M-V": {"on_each_member's_sign": {"agree": 3, "disagree": 0}, "on_each_pair's_order": {"agree": 3, "disagree": 0}, "mean_difference": 0.177, "mean_absolute_difference_as_percent_of_the_mean_size": 1.4, "mean_absolute_difference_in_changes_between_members_as_percent_of_their_mean_size": 7.2}, "B2GP-PLYP-D3(BJ) against ωB97M-V": {"on_each_member's_sign": {"agree": 3, "disagree": 0}, "on_each_pair's_order": {"agree": 3, "disagree": 0}, "mean_difference": 0.223, "mean_absolute_difference_as_percent_of_the_mean_size": 1.8, "mean_absolute_difference_in_changes_between_members_as_percent_of_their_mean_size": 8.5}}}, {"quantity": "the threshold at 0 K of dissociative attachment, with the electron on what remains, in eV", "methods_and_checks": ["A threshold is the least energy that an electron has to bring for the parts at rest, with no barrier or resonance calculated, and a negative one means that the step gives out energy. Single points in PySCF, in a triple-zeta basis with diffuse functions (quadruple zeta for CCSD(T)), on ωB97X-D3(BJ) structures, with a shared spin–orbit shift and, unless the value is vertical, zero-point energy. A member may never have been made. Each ion has the lowest form that any start reached. Other isomers weren't searched for, and may lie lower. Thresholds of attachment aren't checked against measurements."], "members": [{"member": "e⁻ + NiH(iPr-amd) → NiH⁻ + iPr-amd (X = H)", "note": "The methods disagree on the spin of NiH⁻: the singlet is lower in B2GP-PLYP-D3(BJ), by up to 0.58 eV. The relaxed NiH⁻ is taken as the triplet in every method.", "ωB97M-V": 2.61, "PBE0-D3(BJ)": 2.55, "r²SCAN-D4": 2.62, "B2GP-PLYP-D3(BJ)": 3.18}, {"member": "e⁻ + NiF(iPr-amd) → NiF⁻ + iPr-amd (X = F)", "note": "The methods disagree on the spin of NiF⁻: the singlet is lower in B2GP-PLYP-D3(BJ), by up to 0.20 eV. The relaxed NiF⁻ is taken as the triplet in every method. In ωB97M-V, NiF⁻ slid away from the electronic state that it started in.", "ωB97M-V": 2.41, "PBE0-D3(BJ)": 2.46, "r²SCAN-D4": 2.48, "B2GP-PLYP-D3(BJ)": 2.72}, {"member": "e⁻ + Ni(OH)(iPr-amd) → Ni(OH)⁻ + iPr-amd (X = OH, hydroxo)", "note": "The methods disagree on the spin of Ni(OH)⁻: the singlet is lower in B2GP-PLYP-D3(BJ), by up to 0.42 eV. The relaxed Ni(OH)⁻ is taken as the triplet in every method.", "ωB97M-V": 2.75, "PBE0-D3(BJ)": 2.67, "r²SCAN-D4": 2.71, "B2GP-PLYP-D3(BJ)": 3.14}], "agreement": {"margin": 0.05, "all methods": {"on_each_member's_sign": {"agree": 3, "disagree": 0}, "on_each_pair's_order": {"agree": 2, "disagree": 0, "too_close_to_tell": 1}}, "PBE0-D3(BJ) against ωB97M-V": {"on_each_member's_sign": {"agree": 3, "disagree": 0}, "on_each_pair's_order": {"agree": 3, "disagree": 0}, "mean_difference": -0.03, "mean_absolute_difference_as_percent_of_the_mean_size": 2.4, "mean_absolute_difference_in_changes_between_members_as_percent_of_their_mean_size": 38.2}, "r²SCAN-D4 against ωB97M-V": {"on_each_member's_sign": {"agree": 3, "disagree": 0}, "on_each_pair's_order": {"agree": 3, "disagree": 0}, "mean_difference": 0.0133, "mean_absolute_difference_as_percent_of_the_mean_size": 1.5, "mean_absolute_difference_in_changes_between_members_as_percent_of_their_mean_size": 32.4}, "B2GP-PLYP-D3(BJ) against ωB97M-V": {"on_each_member's_sign": {"agree": 3, "disagree": 0}, "on_each_pair's_order": {"agree": 2, "disagree": 0, "too_close_to_tell": 1}, "mean_difference": 0.423, "mean_absolute_difference_as_percent_of_the_mean_size": 16.3, "mean_absolute_difference_in_changes_between_members_as_percent_of_their_mean_size": 76.5}}}]}